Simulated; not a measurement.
{"formula": "CaAs", "space_group": "P-62m", "property": "a calculation that gave no result", "of": {"calculation": "harmonic phonons", "settings": {"functional": "r2SCAN", "listed": true}}, "method": {"name": "harmonic phonons, for the crystal as relaxed in r²SCAN+rVV10", "program": "dft"}, "caution": "Some of these results are doubtful; see the notes after them.", "structure": {"cell": {"a": 7.831, "c": 5.884}, "sites": [["Ca", "3f", 0.3156, 0, 0], ["Ca", "3g", 0.6496, 0, 0.5], ["As", "2e", 0, 0, 0.2879], ["As", "4h", "1/3", "2/3", 0.2171]], "relaxed_in": "r²SCAN+rVV10", "starting_structure": "a measured one from the Crystallography Open Database"}, "ground_state": {"method": "r²SCAN+rVV10", "program": "dft", "energy_above_hull_meV_per_atom": 0, "magnetic_order": "none"}, "notes_on_the_results": {"notes": ["The spectrum isn't settled, since in the runs for the forces the crystal didn't keep the energy or the gap with which it relaxed.", "The remaining notes are on the crystal's structure and ground state.", "Learned potentials relaxed some other structures of this formula and put them higher, and DFT didn't calculate them, so one may still be lower.", "In r²SCAN+rVV10, a gap as narrow as this crystal's is often half the real one, or less."]}, "run_times": {"this_calculation": ["r²SCAN+rVV10 single point (12 atoms, 288 k-points): 45 s on 4 vCPUs (AMD EPYC)."]}}